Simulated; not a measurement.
{"formula": "HoAgSe2", "space_group": "P2_12_12_1", "property": "refractive index and optical absorption", "method": {"name": "r²SCAN by independent particles, moved to HSE06's gap, without excitons, local fields, phonons or spin–orbit coupling", "program": "our DFT code"}, "notes": ["The 4f electrons of Ho are held in the core, so every transition from or to them is missing, and the real crystal can absorb light below these onsets.", "The onsets share the error of HSE06's gap. In our tests on 80 compounds of Cu or Ag, HSE06 missed the measured gap by 0.35 eV on average, and was usually too narrow.", "The remaining notes are on the crystal's structure and ground state.", "A real form can lie above another if it is made at high pressure or temperature. DFT can also misrank two forms, as r²SCAN puts rutile above anatase, and hcp Co above bcc.", "Ho is calculated as trivalent, with its 4f electrons held in the core, so their moment and levels are left out. Its PAW file is pslibrary's, regenerated with an added f projector that was set by agreement with VASP.", "r²SCAN puts Cu's and Ag's filled d levels too high, so such a compound's gap is typically 0.6 to 1.1 eV too narrow, and can close."], "caution": "Some of these results are doubtful; see the notes after them.", "structure": {"cell": {"a": 4.21, "b": 6.806, "c": 13.708}, "sites": [["Ag", "4a", 0.0084, 0.2068, 0.1254], ["Ho", "4a", 0.2267, 0.7071, 0.1279], ["Se", "4a", 0.2272, 0.5879, 0.774], ["Se", "4a", 0.2324, 0.9886, 0.9735]], "relaxed_in": "r²SCAN", "starting_structure": "a calculated one from the Materials Project"}, "values": {"refractive_index_at_long_wavelengths": 2.71, "electronic_permittivity": 7.35, "refractive_index_at_589_nm": 2.99, "refractive_index_at_589_nm_by_polarisation": {"along a": 2.93, "along b": 3.03, "along c": 3.02}, "birefringence_at_long_wavelengths": 0.091, "birefringence_at_589_nm": 0.098, "abbe_number": null, "onset_of_direct_absorption_at_1_per_μm_eV": 2.67, "onset_above_band_gap_eV": 0.65, "onset_of_direct_absorption_at_10_per_μm_eV": 3.0, "direct_absorption_at_589_nm_per_μm": 0.051, "efficiency_of_an_ideal_solar_cell_0.5_μm_thick_by_direct_absorption_percent": 9.5}, "ground_state": {"method": "r²SCAN", "program": "our DFT code", "energy_above_hull_meV_per_atom": 8, "magnetic_order_without_4f_moments": "none"}, "notes_on_the_results": {"notes": ["Every transition is moved up by 0.44 eV, which makes the least direct gap 2.02 eV, as in HSE06. That is also its band gap.", "The transition across r²SCAN's least direct gap, at Γ, is weak: its Kane energy 2|p|²/m is 0.05 eV, as a mean over polarisations (0.00 along a, 0.08 along b and 0.08 along c). That is summed over the 2 transitions within about 0.03 eV of the lowest. The first transition at that point whose mean Kane energy is 1 eV or more lies 0.74 eV higher.", "Direct absorption that is under 1 per μm, but can still matter in a thick piece, begins at the least direct gap of 2.02 eV.", "Some polarisation reaches 1 per μm at 2.48 eV, and at 2.74 eV all of them do, a spread of 0.25 eV. By axis, it is first reached at 2.48 eV along a, 2.74 eV along b and 2.72 eV along c.", "Up to 9 eV, the mean ε₂, smoothed, has a peak of 11 at 3.8 eV.", "Light of 589 nm lies above the direct gap, so the index there is the real part of a complex one, which we haven't tested and which can change fast with the wavelength. The mean index rises by 0.3064 from 656 to 486 nm, for an Abbe number of 6.5, which doesn't count, since the crystal absorbs at or near those wavelengths.", "Sunlight (AM1.5G) offers 14.1 mA/cm² above the band gap of 2.02 eV, of which a film 500 nm thick on a mirror, with no reflection at its front, absorbs 6.1. With only the radiative loss of a perfect absorber with that gap, a film's efficiency would be 9.5%.", "The remaining notes are on the crystal's structure and ground state.", "The crystal lies 8 meV per atom above another structure of this formula, one built by analogy with a form of HoAgTe₂, in space group P-42_1m."], "on_the_method": {"known_error": "We have no test with 4f electrons held in the core, and in our tests on 54 other crystals with direct gaps over 1.2 eV, it missed the refractive index measured below the gap by 3% on average."}}, "run_times": {"this_property": ["Our DFT code, HSE06 single point with band energies (16 atoms, 24 k-points, bands at 5 k-points): 4.3 min on 16 vCPUs (AMD EPYC).", "Our DFT code, r²SCAN single point with independent-particle optics, 2 runs (16 atoms, 40 k-points): 50 s (1 k-point for the optics, 48 empty bands) and 20 min (92 empty bands) on 4 vCPUs (AMD EPYC).", "Together these used 2.5 vCPU-hours."]}}